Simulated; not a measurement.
{"formula": "MgMo2O7", "space_group": "P2_1/c", "property": "Seebeck coefficient against doping and temperature", "of": {"carriers": "holes"}, "method": {"name": "Boltzmann equation at a constant relaxation time, on HSE06's bands with spin–orbit coupling, as our own script fitted them to its levels and r²SCAN's", "program": "The DFT code and BoltzTraP2 26.3.1", "known_error": "In our only tests with gaps over 1 eV in r²SCAN, on three oxides and TiCoSb, whose gaps reach 2.2 eV, it fell short of all 14 measured coefficients, typically by a third. Our checks add no k-points between the lines that a note describes, so a value can occasionally be off by several times what they show, above all where many bands cross near an edge, as in a supercell."}, "notes": ["Each mass is that of one parabolic band with as many holes and the same conductivity or Seebeck coefficient.", "The values without an axis are for grains of all orientations side by side. In so low a symmetry the axes are the conductivity's principal ones, which are found anew at each doping and temperature.", "While one sign of carrier conducts, the coefficient depends on how the relaxation time changes with energy, and not on its length. The second set of values has scattering in proportion to the density of states, which in doped crystals missed measurements by more, nearly always falling short, and sometimes had the wrong sign.", "Doping only moves the Fermi level in the static crystal's bands, which is crude at 10²¹ per cm³. Phonon drag and polarons are left out, and whether the crystal can be so doped or so heated isn't calculated.", "The remaining notes are on the crystal's structure and ground state.", "In a wide-gap oxide of Ti, V, Nb, Ta, Mo or W, the gap in r²SCAN is typically 0 to 15% below the measured edge of absorption, by our tests."], "caution": "Some of these results are doubtful; see the notes after them.", "values": {"net_doping_per_cm3": [1e+18, 1e+19, 1e+20, 1e+21], "seebeck_coefficient_microvolt_per_K": {"300 K": [781, 583, 384, 182], "600 K": [831, 633, 434, 236], "900 K": [864, 665, 467, 269]}, "seebeck_coefficient_with_scattering_by_density_of_states_microvolt_per_K": {"300 K": [785, 587, 388, 192], "600 K": [842, 644, 445, 247], "900 K": [870, 672, 473, 274]}, "seebeck_coefficient_by_axis_microvolt_per_K": {"best conducting": {"300 K": [792, 593, 395, 196], "600 K": [840, 642, 443, 244], "900 K": [860, 661, 463, 263]}, "second": {"300 K": [775, 576, 377, 172], "600 K": [819, 621, 422, 223], "900 K": [861, 662, 464, 267]}, "third": {"300 K": [763, 564, 365, 163], "600 K": [828, 630, 431, 235], "900 K": [888, 690, 492, 297]}}, "conductivity_over_relaxation_time_1e18_per_ohm_m_s": {"300 K": [0.0019, 0.019, 0.18, 1.7], "600 K": [0.0012, 0.012, 0.12, 1.1], "900 K": [0.00094, 0.0094, 0.094, 0.9]}, "conductivity_over_relaxation_time_by_axis_1e18_per_ohm_m_s": {"best conducting": {"300 K": [0.0027, 0.027, 0.27, 2.4], "600 K": [0.0019, 0.019, 0.19, 1.8], "900 K": [0.0015, 0.015, 0.15, 1.5]}, "second": {"300 K": [0.0021, 0.021, 0.21, 1.9], "600 K": [0.0013, 0.013, 0.12, 1.2], "900 K": [0.00094, 0.0094, 0.094, 0.89]}, "third": {"300 K": [0.00079, 0.0079, 0.078, 0.68], "600 K": [0.00046, 0.0046, 0.046, 0.42], "900 K": [0.00037, 0.0037, 0.037, 0.36]}}, "fermi_level_below_the_valence_band_top_eV": {"300 K": [-0.19, -0.13, -0.07, -0.01], "600 K": [-0.43, -0.31, -0.19, -0.06], "900 K": [-0.67, -0.49, -0.31, -0.13]}, "conductivity_mass_in_electron_masses": {"300 K": [15, 15, 15, 17], "600 K": [23, 23, 23, 25], "900 K": [30, 30, 30, 31]}, "seebeck_mass_in_electron_masses": {"300 K": [9.3, 9.3, 9.2, 8.2], "600 K": [6.8, 6.8, 6.8, 6.5], "900 K": [5.9, 5.9, 5.8, 5.7]}, "highest_power_factor_over_relaxation_time_1e10_W_per_m_K2_s": {"300 K": 5.6, "600 K": 6.3, "900 K": 6.5}, "doping_at_that_power_factor_per_cm3": {"300 K": 9e+20, "600 K": 1e+21, "900 K": 1e+21}, "seebeck_coefficient_at_that_power_factor_microvolt_per_K": {"300 K": 196, "600 K": 236, "900 K": 269}, "gap_of_these_bands_eV": 5.1}, "structure": {"cell": {"a": 8.139, "b": 5.708, "c": 15.038, "beta": 114.98}, "sites": [["Mg", "4e", 0.0145, 0.1271, 0.41], ["Mo", "4e", 0.2469, 0.626, 0.3633], ["Mo", "4e", 0.2914, 0.1341, 0.1276], ["O", "4e", 0.1102, 0.6133, 0.2388], ["O", "4e", 0.1392, 0.1341, 0.5651], ["O", "4e", 0.1767, 0.6301, 0.5966], ["O", "4e", 0.1945, 0.1088, 0.9216], ["O", "4e", 0.1975, 0.6194, 0.909], ["O", "4e", 0.3533, 0.1754, 0.2495], ["O", "4e", 0.4929, 0.6273, 0.3907]], "relaxed_in": "r²SCAN", "starting_structure": "a measured one from the Crystallography Open Database"}, "ground_state": {"method": "r²SCAN", "program": "dft", "energy_above_hull_meV_per_atom": 6, "magnetic_order": "none"}, "notes_on_the_results": {"notes": ["The holes are so heavy that they may hop rather than move in bands, which the calculation assumes.", "The bands are r²SCAN's, corrected by a fit to HSE06's own levels at 34 k-points. Near the edges the fit misses a point that is left out of it by about 4 meV, on average.", "The bands have a gap of 5.10 eV, against a gap of 4.05 eV in r²SCAN with spin–orbit coupling.", "The sums count the calculated bands' states within 1.2 eV of the band edges, with BoltzTraP2's limit on the Fermi function's argument (fd._FD_XMAX) set to 60. For the second set, our script finds the mean squared velocity at each energy in bins of 0.005 meV, on up to eight randomly shifted k-meshes.", "BoltzTraP2 interpolated the bands from 819 k-points that symmetry leaves distinct, and misses further points near the edges by about 1 meV. The crystal's lattice planes lie up to 13.6 Å apart, so each k-point near a band edge was put on a line of 16 across the zone, at right angles to those planes. As a check, the sums were repeated with lines of half as many, and with a Fourier series that is smoother from one line to the next, each time with other random shifts. That changes the given tables of Seebeck coefficients and conductivities by 2% or less, with a coefficient's size taken as at least 86 μV/K and at most 500.", "The highest power factor is sought among the dopings of 10¹⁷ to 10²¹ per cm³ that give the coefficient the carriers' own sign, and leave the Fermi level within 0.5 eV of the gap. At 600 and 900 K it is still rising at one of those limits."]}, "run_times": {"this_property": ["r²SCAN+SOC single point with band energies, 21 runs (40 atoms, 18 k-points): from 34 s (bands at 4 k-points) to 5.3 min (bands at 45 k-points) on 16 vCPUs, summing to 61 min.", "Gaussian-process model of a hybrid's correction to the bands, 3 runs: 1 to 2 s each on 4 vCPUs, summing to 5 s.", "HSE06+SOC single point with band energies, 4 runs (40 atoms, 9 k-points, bands at 6 k-points, light settings): 7.5 to 8.1 min each on 8 vCPUs (AMD EPYC), summing to 31 min.", "HSE06+SOC single point with band energies (40 atoms, 9 k-points, bands at 6 k-points, light settings): 7.5 min on 8 vCPUs (AMD EPYC).", "r²SCAN+SOC single point with band energies (40 atoms, 18 k-points, bands at 8 k-points): 36 s on 16 vCPUs (AMD EPYC).", "BoltzTraP2, band interpolation and Boltzmann transport, 3 runs (40 atoms, 50 bands): from 27 s (415 irreducible k-points) to 58 s (819 irreducible k-points) on 4 vCPUs (Intel Xeon), summing to 2.1 min.", "Together these used 22 vCPU-hours."]}}